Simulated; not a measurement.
{"molecule": "SnH(CF3)", "what": "The cross section and rate for the ionisation of hydrido(trifluoromethyl)tin by electrons, with its polarisability, in the gas", "formula": "CHF3Sn", "ligands": {"CF3": "trifluoromethyl"}, "about": "Each species is calculated as one molecule in vacuum, in its lowest form found. Molecules are chosen to fill series, and some have never been made.", "series": ["The ions of MH(CF3), in the gas", "The ions of SnHX, in the gas", "The ions of SnHₙ(CF3), in the gas"], "method": {"structure": "The lowest form found of the neutral, a singlet, from starts that the learned potential OrbMol-v2 proposed. It was relaxed in ωB97X-D3(BJ), in PySCF.", "cross_section": "The binary-encounter-Bethe (BEB) model of Kim and Rudd (Phys. Rev. A 50, 3954), a formula with no fitted constant, on the binding and kinetic energies of Hartree–Fock orbitals from PySCF 2.15.1. Those are in def2-TZVP. The level with the largest share (91%) of the orbital that ωB97X-D3(BJ)'s ion lacks is moved to ωB97M-V's vertical ionisation energy, as is any that lies above that, and the others keep Hartree–Fock's energies, which are often too deep. The rates depend strongly on those levels, so they're rougher than the peak. It's the total over all the ions that a collision gives, but leaves out excitation followed by autoionisation. Orbitals of like energies are listed together. Atoms beyond Ne have that basis uncontracted, and SBKJC core potentials, after Huo and Kim (Chem. Phys. Lett. 319, 576). Ionisation from those cores is left out.", "on_G₀W₀'s_levels": "The same sum, on ωB97X-D3(BJ)'s orbitals in that basis, with their binding energies from PySCF's G₀W₀ (density-fitted, by analytic continuation), and with no level moved. Each estimates a band of the photoelectron spectrum, without spin–orbit coupling, though beyond about 20 eV a real band often breaks up into satellites. Levels that DFT puts deeper than 40 eV only keep DFT's energies, and are marked so. A level's make-up is Löwdin's, in the free atoms' orbitals.", "dipole_and_polarisability": "ωB97M-V without its VV10 term, in PySCF, with all electrons in x2c-TZVPPall and diffuse functions. The polarisability is the electronic part alone, from the dipole in small static fields."}, "checks_against_measurements": ["On 13 measured peak cross sections of main-group molecules (etchants, CO2 and halides of Si, Ga, Ge and Sn), BEB on Hartree–Fock's levels is off by a mean of 1.54 Å² (20.6%), and it misses the limits that were set beforehand (20% in values, 50% in their differences, and 85% of those with the right sign). Its mean signed error is -9.8%, and its largest is 3.71 Å². Its differences between related molecules are 38% off, and 10 of the 11 that are clearly not zero have the right sign. On those 13, BEB on G₀W₀'s levels is off by 22.7%, and misses the limits too. On 7 more (alcohols, oxides of nitrogen and C2H2), which are too few to judge, the two are off by 12.5% and 20.6%, or 16.1% and 19.5% with a rough value for SiMe4.", "The rates, and the cross sections away from the peak, aren't checked.", "On 240 measured photoelectron bands up to 20 eV, of 50 small closed-shell molecules with no metal (matched in order), G₀W₀ is off by a mean of 0.24 eV (1.6%) and at most 1.0 eV, which passes the limit of 3% that was set beforehand. On 58 measured first bands of closed shells, many with heavy atoms, G₀W₀ is off by a mean of 0.15 eV (1.3%) and at most 0.5 eV, which passes the limit of 3% that was set beforehand. Radicals' aren't checked.", "On 16 measured polarisabilities (of hydrides, halides, three metallocenes and OsO4), ωB97M-V is off by a mean of 0.31 Å³ (3.6%), which passes the limit of 6% that was set beforehand, as do its trends. It had no case like this one, so this counts as unchecked."], "vertical_ionisation_energy_eV": {"ωB97M-V": 9.47, "PBE0-D3(BJ)": 9.36, "r²SCAN-D4": 9.25, "B2GP-PLYP-D3(BJ)": 9.52, "CCSD(T)": 9.6}, "Hartree–Fock_orbitals_[binding_eV,kinetic_eV,electrons]": [[9.5, 17.0, 2, "moved to the ionisation energy"], [11.9, 37.9, 2], [16.7, 28.3, 2], [17.1, 94.1, 2], [17.5, 90.4, 4], [18.7, 84.6, 4], [21.5, 69.8, 6], [25.6, 77.6, 2], [43.7, 105.5, 4], [46.2, 92.0, 2], [311.9, 436.5, 2], [716.1, 1013.4, 6]], "BEB_cross_section_Å²": {"10 eV": 0.111, "12 eV": 0.547, "15 eV": 1.34, "20 eV": 2.62, "30 eV": 5.09, "50 eV": 7.38, "70 eV": 8.11, "100 eV": 8.2, "200 eV": 6.97, "500 eV": 4.37, "1000 eV": 2.73}, "its_peak": {"eV": 88, "Å²": 8.24}, "BEB_rate_coefficient_for_Maxwellian_electrons_m³_per_s": {"kT = 2 eV": {"value": 2.6e-16, "with_the_methods'_highest_and_lowest_ionisation_energies": [2.4e-16, 2.9e-16]}, "kT = 3 eV": {"value": 1.8e-15, "with_the_methods'_highest_and_lowest_ionisation_energies": [1.7e-15, 2e-15]}, "kT = 5 eV": {"value": 1.1e-14, "with_the_methods'_highest_and_lowest_ionisation_energies": [1e-14, 1.1e-14]}, "kT = 10 eV": {"value": 5.3e-14, "with_the_methods'_highest_and_lowest_ionisation_energies": [5.2e-14, 5.5e-14]}}, "on_G₀W₀'s_levels": {"G₀W₀_levels_[binding_eV,kinetic_eV,electrons,make-up]": [[9.6, 23.7, 2, "46% Sn 5p, 23% Sn 5s"], [11.2, 39.6, 2, "27% H 1s, 26% Sn 5p"], [14.7, 96.1, 2, "100% F 2p"], [15.3, 91.2, 4, "98% F 2p"], [15.6, 34.4, 2, "45% Sn 5s, 33% F 2p"], [16.3, 84.7, 4, "98% F 2p"], [19.2, 61.1, 2, "60% F 2p, 23% C 2p"], [19.3, 69.8, 4, "69% F 2p"], [22.8, 80.7, 2, "55% F 2p, 21% C 2s"], [37.4, 106.1, 4, "84% F 2s"], [39.8, 90.4, 2, "70% F 2s"], [285.4, 436.0, 2, "100% C 1s", "DFT's"], [674.3, 1012.8, 6, "100% F 1s", "DFT's"]], "BEB_cross_section_Å²": {"10 eV": 0.0769, "12 eV": 0.509, "15 eV": 1.26, "20 eV": 2.95, "30 eV": 5.81, "50 eV": 8.38, "70 eV": 9.2, "100 eV": 9.29, "200 eV": 7.88, "500 eV": 4.93, "1000 eV": 3.07}, "its_peak": {"eV": 88, "Å²": 9.34}, "BEB_rate_coefficient_for_Maxwellian_electrons_m³_per_s": {"kT = 2 eV": 2.4e-16, "kT = 3 eV": 1.8e-15, "kT = 5 eV": 1.1e-14, "kT = 10 eV": 5.9e-14}, "agreement": "Its first level, at 9.55 eV, is 1% above ωB97M-V's vertical ionisation energy. Its peak is 13% above that on Hartree–Fock's levels, and its rate at kT = 3 eV is 1% above theirs."}, "in_ωB97M-V": {"dipole_moment_D": 3.07, "mean_polarisability_Å³": 8.92}, "atoms_in_ωB97X-D3(BJ)_Å": "Sn 0.000 0.000 0.000; H -1.667 -0.523 -0.196; F 1.297 0.857 -2.634; C 0.081 0.432 -2.205; F -0.223 -0.653 -2.962; F -0.800 1.409 -2.551", "run_times": ["ωB97X-D3(BJ) relaxations of a neutral species, with its vibrations, and its single points in four functionals and with spin–orbit coupling, and its ions at that structure, its Hartree–Fock orbitals and its dipole in small fields, in PySCF (6 atoms): 558 s on 4 vCPUs (AMD EPYC).", "ωB97X-D3(BJ) single points of a neutral and its cation, with the neutral's Hartree–Fock orbitals and G0W0 levels, in PySCF (6 atoms): 38 s on 4 vCPUs (Intel Xeon)."]}